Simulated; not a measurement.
{"formula": "Sr2PdRhN2", "space_group": "Pmmm", "property": "orbital make-up of the electronic states", "method": {"name": "r²SCAN, with Löwdin's projections of the states", "program": "our DFT code", "known_error": "In our tests on 61 crystals, our DFT code and VASP agreed within 0.05 eV on a centre and 1 point on a share nine times in ten, but another choice of orbitals often changes a share by 10 to 60% of itself, and typically moves a centre by 0.1 eV, or by 0.3 for an early metal's d and 0.7 for a metal's p."}, "notes": ["Our DFT code projects the states on free atoms' orbitals, made orthogonal by Löwdin's method, and our own script averages over energy, so counts and shares are approximate.", "A shell's centre is the mean energy of the middle 80% of its filled states, over all its element's atoms, and its marks are the means around their 10% and 90% points. Its count includes its share of the bonds, so a formally empty shell has one too.", "What a shell has below the lowest energy that is counted, as in the 2s bands of N, O and F, is left out, so its count can be short.", "Energies are from the Fermi level, and states are counted down to −12 eV. A shell may have gaps between its marks, so its centre is a mean and needn't be a level. Weight in a distant band can pull a mark far out, and the centre too.", "Densities of states are of both spins, and are converged to about 5%, except beside narrow peaks and in dips. Those at the Fermi level are averaged over about 0.1 eV, so beside a steep edge they take in its tail.", "The rest of the states lies in shells that aren't named, such as most elements' outer s, or in no orbital, as between the atoms. Most metals' empty p shells aren't projected on, so their neighbours' counts and shares take in part of that weight.", "The empty d shell of Sr is projected on for the shares, and not for the counts.", "The d shell of Sr is wide enough to take in part of the neighbours' states, so its weight at the Fermi level can be too high."], "structure": {"cell": {"a": 3.759, "b": 3.873, "c": 7.657}, "sites": [["Sr", "2q", 0, 0, 0.2505], ["Pd", "1f", 0.5, 0.5, 0], ["Rh", "1h", 0.5, 0.5, 0.5], ["N", "1b", 0.5, 0, 0], ["N", "1g", 0, 0.5, 0.5]], "relaxed_in": "r²SCAN", "starting_structure": "a calculated one from the Open Quantum Materials Database"}, "values": {"filled_shells": {"Pd 4d": {"electrons_per_atom": 8.9, "centre_eV": -3.31, "lower_mark_eV": -5.3, "upper_mark_eV": -1.6}, "Rh 4d": {"electrons_per_atom": 8.0, "centre_eV": -2.33, "lower_mark_eV": -5.3, "upper_mark_eV": -0.9}, "N 2p": {"electrons_per_atom": 4.3, "centre_eV": -3.79, "lower_mark_eV": -6.1, "upper_mark_eV": -1.0}}, "states_at_the_fermi_level_per_eV_per_atom": 0.36, "mean_states_per_eV_per_atom_in_ranges_from_the_fermi_level": {"−1.5 to 0 eV": 0.55, "−0.3 to 0 eV": 0.37, "0 to 0.3 eV": 0.38, "0 to 1.5 eV": 0.3}, "shares_at_the_fermi_level_percent": {"N 2p": 36, "Pd 4d": 22, "Rh 4d": 22, "Sr 4d": 14, "the rest": 6}, "states_at_the_fermi_level_per_eV_per_atom_of_its_element": {"Sr 4d": 0.15, "Pd 4d": 0.49, "Rh 4d": 0.48, "N 2p": 0.39}}, "ground_state": {"method": "r²SCAN", "program": "our DFT code", "energy_above_hull_meV_per_atom": 30, "magnetic_order": "none"}, "notes_on_the_results": {"notes": ["Within 1.5 eV of the Fermi level the density of states, per eV and atom and averaged over about 0.1 eV, is highest (0.82) at the lower end of that range. Within 1.5 eV of the Fermi level it is lowest (0.18) at +0.90 eV."]}, "run_times": {"this_property": ["Our DFT code, r²SCAN single point with density of states, 2 runs (6 atoms, 450 k-points, 2,754-point k-mesh for the density of states): 16 to 17 s each on 16 vCPUs (AMD EPYC).", "Of these, the runs added for the analysis of the shells (methods run: r²SCAN) used 4.5 vCPU-minutes.", "Of these, the runs added for the analysis of the Fermi level (methods run: r²SCAN) used 4.3 vCPU-minutes.", "A calculation may also rest on runs that weren't added for it."]}}